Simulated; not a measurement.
{"formula": "V3Ir4Zn", "space_group": "P4/mmm", "property": "magnetic moments under pressure", "method": {"name": "r²SCAN, from cells of slightly less and more volume with the shape and atoms relaxed, at 0 K", "program": "dft", "known_error": "In our tests of r²SCAN on three strongly magnetic metals, the net moment's fall with pressure was within 12% of the measured one in two of them, but three times too small in YFe₂, and in 29 crystals whose d ln m/d ln V was 1 or more, another meta-GGA found no magnetic order in half, and typically differed by a factor of two in the rest."}, "notes": ["The values leave out spin–orbit coupling.", "The remaining notes are on the crystal's structure and ground state.", "r²SCAN can give a metal moments that are too large, or that the real one lacks, and can choose the wrong order."], "caution": "Some of these results are doubtful; see the notes after them.", "values": {"log_moment_slope_with_log_volume": 3.86, "hydrostatic_bulk_modulus_GPa": 253}, "structure": {"cell": {"a": 2.794, "c": 14.092}, "sites": [["V", "1a", 0, 0, 0], ["V", "2g", 0, 0, 0.2551], ["Ir", "2h", 0.5, 0.5, 0.1246], ["Ir", "2h", 0.5, 0.5, 0.3719], ["Zn", "1b", 0, 0, 0.5]], "relaxed_in": "r²SCAN", "starting_structure": "a calculated one from the Alexandria database"}, "ground_state": {"method": "r²SCAN", "program": "dft", "energy_above_hull_meV_per_atom": 25, "magnetic_order": "antiferromagnetic", "kind_of_order_is_decided_in_this_method": false}, "notes_on_the_results": {"notes": ["With 2% less and more volume (steps of 0.02 in ln V), and the shape and atoms relaxed, in the same magnetic order, the pressure changes by +5.26 and −4.87 GPa, which is a bulk modulus of 253 GPa. Each 1% of volume changes a by 0.31% and c by 0.38%.", "The integral of the spin density's size, which is 0.35 μB per atom, changes by −9.31% when squeezed and by +6.12% when stretched, so d ln m/d ln V is 3.86.", "Its elastic constants didn't settle whether the structure is mechanically stable, and these results are for it with its symmetry kept.", "The remaining notes are on the crystal's structure and ground state.", "The magnetic order is undecided, since the lowest states are too close to rank with confidence.", "In its magnetic order, a distortion strains the crystal by up to 0.2% and shifts atoms by up to 0.03 Å, which is averaged out in the structure that is given."]}, "run_times": {"this_property": ["r²SCAN relaxation in a fixed cell, 8 runs (32 atoms, 216 k-points, spin-polarised): from 2.1 min (2 steps) to 5.8 min (5 steps) on 16 vCPUs, summing to 29 min."]}}